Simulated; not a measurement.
{"formula": "Sr(BF4)2", "space_group": "P-3m1", "property": "Seebeck coefficient against doping and temperature", "of": {"carriers": "holes"}, "method": {"name": "Boltzmann equation at a constant relaxation time, on r²SCAN's bands with spin–orbit coupling and without rVV10", "program": "The DFT code and BoltzTraP2 26.3.1", "known_error": "In our only tests with gaps over 1 eV in r²SCAN, on three oxides and TiCoSb, whose gaps reach 2.2 eV, it fell short of all 14 measured coefficients, typically by a third."}, "notes": ["BoltzTraP2 interpolated the bands from 77 k-points that symmetry leaves distinct, and misses further points near the edges by about 1 meV.", "Each mass is that of one parabolic band with as many holes and the same conductivity or Seebeck coefficient.", "The values without an axis are for grains of all orientations side by side.", "While one sign of carrier conducts, the coefficient depends on how the relaxation time changes with energy, and not on its length. The second set of values has scattering in proportion to the density of states, which in doped crystals missed measurements by more, nearly always falling short, and sometimes had the wrong sign.", "Doping only moves the Fermi level in the static crystal's bands, which is crude at 10²¹ per cm³. Phonon drag and polarons are left out, and whether the crystal can be so doped or so heated isn't calculated.", "The remaining notes are on the crystal's structure and ground state.", "The gap of a halide in r²SCAN+rVV10 is typically 25 to 35% too narrow, by our tests."], "caution": "Some of these results are doubtful; see the notes after them.", "values": {"net_doping_per_cm3": [1e+18, 1e+19, 1e+20, 1e+21], "seebeck_coefficient_microvolt_per_K": {"300 K": [808, 610, 412, 224], "600 K": [883, 685, 486, 289], "900 K": [915, 716, 518, 320]}, "seebeck_coefficient_with_scattering_by_density_of_states_microvolt_per_K": {"300 K": [718, 520, 324, 149], "600 K": [831, 633, 435, 242], "900 K": [884, 686, 488, 291]}, "seebeck_coefficient_by_axis_microvolt_per_K": {"a": {"300 K": [810, 612, 414, 226], "600 K": [881, 682, 484, 286], "900 K": [906, 708, 509, 310]}, "c": {"300 K": [804, 606, 408, 218], "600 K": [888, 690, 491, 295], "900 K": [931, 732, 534, 337]}}, "conductivity_over_relaxation_time_1e18_per_ohm_m_s": {"300 K": [0.0025, 0.025, 0.25, 2.3], "600 K": [0.0018, 0.018, 0.17, 1.7], "900 K": [0.0013, 0.013, 0.13, 1.3]}, "conductivity_over_relaxation_time_by_axis_1e18_per_ohm_m_s": {"a": {"300 K": [0.0025, 0.025, 0.24, 2.3], "600 K": [0.0018, 0.018, 0.17, 1.7], "900 K": [0.0013, 0.013, 0.13, 1.3]}, "c": {"300 K": [0.0025, 0.025, 0.25, 2.4], "600 K": [0.0018, 0.018, 0.18, 1.7], "900 K": [0.0014, 0.014, 0.14, 1.4]}}, "fermi_level_below_the_valence_band_top_eV": {"300 K": [-0.17, -0.11, -0.05, 0.01], "600 K": [-0.42, -0.3, -0.18, -0.06], "900 K": [-0.68, -0.5, -0.32, -0.14]}, "conductivity_mass_in_electron_masses": {"300 K": [11, 11, 11, 12], "600 K": [16, 16, 16, 17], "900 K": [21, 21, 21, 22]}, "seebeck_mass_in_electron_masses": {"300 K": [11, 11, 11, 12], "600 K": [10, 10, 10, 10], "900 K": [8.7, 8.7, 8.7, 8.5]}, "highest_power_factor_over_relaxation_time_1e10_W_per_m_K2_s": {"300 K": 12, "600 K": 14, "900 K": 13}, "doping_at_that_power_factor_per_cm3": {"300 K": 1e+21, "600 K": 1e+21, "900 K": 1e+21}, "seebeck_coefficient_at_that_power_factor_microvolt_per_K": {"300 K": 224, "600 K": 289, "900 K": 320}, "gap_of_these_bands_eV": 8.72}, "structure": {"cell": {"a": 5.799, "c": 4.705}, "sites": [["Sr", "1a", 0, 0, 0], ["B", "2d", "1/3", "2/3", 0.3863], ["F", "2d", "1/3", "2/3", 0.6772], ["F", "6i", 0.2019, 0.7981, 0.2799]], "relaxed_in": "r²SCAN+rVV10", "starting_structure": "a calculated one from the Alexandria database"}, "ground_state": {"method": "r²SCAN+rVV10", "program": "dft", "energy_above_hull_meV_per_atom": 42, "magnetic_order": "none"}, "notes_on_the_results": {"notes": ["The holes are so heavy that they may hop rather than move in bands, which the calculation assumes.", "The bands have a gap of 8.72 eV, against a gap of 8.73 eV without spin–orbit coupling. Without spin–orbit coupling the ground state has a narrower gap, of 8.61 eV, but these bands' own was kept.", "Within 0.3 eV of their top, the valence bands have maxima at A (one valley), at A (one valley, 0.03 eV lower), at H (one valley, 0.21 eV lower) and at L (one valley, 0.23 eV lower). Valleys with a barrier of under 15 meV between them count as one.", "The highest power factor is sought among the dopings of 10¹⁷ to 10²¹ per cm³ that give the coefficient the carriers' own sign, and leave the Fermi level within 0.5 eV of the gap. At 300, 600 and 900 K it is still rising at one of those limits.", "The remaining notes are on the crystal's structure and ground state.", "The crystal's relaxation moved far from the starting structure.", "The crystal lies 42 meV per atom above another structure of this formula, one built by analogy with a form of BaB₂F₈, in space group C2/m.", "Another structure of this formula, in space group Pbca, lies 38 meV per atom below the crystal."]}, "run_times": {"this_property": ["r²SCAN single point, 2 runs (11 atoms): 5 s (80 k-points) and 12 s (384 k-points) on 4 vCPUs (AMD EPYC).", "r²SCAN single point with band energies, 2 runs (11 atoms, 80 k-points): 9 s (bands at 12 k-points) and 10 s (bands at 68 k-points) on 4 vCPUs (AMD EPYC).", "r²SCAN+SOC single point with band energies, 2 runs (11 atoms, 80 k-points): 7 s (bands at 51 k-points) and 8 s (bands at 66 k-points) on 16 vCPUs (Intel Xeon).", "BoltzTraP2, band interpolation and Boltzmann transport (11 atoms, 11 bands, 77 irreducible k-points): 5 s on 4 vCPUs (AMD EPYC).", "BoltzTraP2, band interpolation and search for valleys (11 atoms, 11 bands, 77 irreducible k-points): 3 s on 4 vCPUs (AMD EPYC).", "Together these used 6.9 vCPU-minutes."]}}